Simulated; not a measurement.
{"formula": "InAs", "space_group": "F-43m", "property": "a dopant's or impurity's charge states, levels and formation energy", "of": {"defect": "interstitial Pt"}, "series": ["Guests between the atoms in InAs (F-43m)", "Pt between the atoms in different crystals"], "results": {"r²SCAN+rVV10": {"method": {"name": "r²SCAN+rVV10 supercell at one k-point, searched from several starting structures in PBEsol, corrected for its size, and set against HSE06's band edges, with the energies of the states that are stable or nearly so from a larger supercell of 128 atoms at four k-points", "program": "VASP 6.6.1 for the supercells and the alignment of the band edges, and our DFT code for the host's permittivities, gap in HSE06 and competing phases, with our own scripts for the search, the relaxations and the size correction", "known_error": "As it's run here, against 10 measured levels of interstitials (all in Si or Ge), this method was 0.08 eV off on average, or 7% of the gap (18% at worst), where guessing mid-gap is 27% off. Any that it didn't find in the gap (2) count as at its edge. That passed our mark. As it's run here, against 33 measured levels of 4d and 5d metals on a site (21 in Si or Ge), this method was 0.18 eV off on average, or 14% of the gap (35% at worst), and mostly too high, where guessing mid-gap is 26% off. Any that it didn't find in the gap (5) count as at its edge. That passed our mark. For impurities of all sorts it missed our pass mark in Ge, since it lacked over a fifth of the levels and it often mistook the change from one guest to another: 29 levels were 24% of the gap off on average, and mostly too high. The tests of the method as it's run here weren't blind: the calculation, and our rules for which values count, were refined after results on those cases had been seen, though nothing was fitted to them. Formation energies were checked only for 8 interstitial 3d metals in Si, and were 0.43 eV (16%) from measured ones on average, and mostly too low.", "formation_energies": "They are VASP's, all lowered by 0.02 eV, which is our DFT code's difference from it on single points at a charge of +1, each with its own elements. That is because VASP's PAW files here are lighter."}, "values": {"host_band_gap_in_HSE06_eV": 0.43, "stable_charges": [1, 0], "further_charges_may_be_stable": true, "transition_levels": [{"charges": "+1/0", "above_valence_band_eV": 0.3, "below_conduction_band_eV": 0.12}], "formation_energy_with_fermi_level_at_valence_band_top_eV": {"+1": 2.23, "0": 2.54}, "formation_energy_with_fermi_level_in_mid_gap_eV": 2.45, "growth_for_these_energies": {"favours_the_defect": "most", "chemical_potentials_from_elements_at_0_K_eV": {"Pt": -1.06}, "in_equilibrium_with": ["solid PtIn₂ from the Materials Project", "solid PtAs₂ from the Materials Project"]}, "unpaired_electrons": {"+1": 1, "0": 0}}, "bader_charges": {"method": "Bader's partition of r²SCAN+rVV10's density in our DFT code, on VASP's structures and spins, in units of e. They are usually much smaller than formal charges.", "by_the_cell's_charge": {"+1": {"guest": -0.57, "nearest_neighbours": [{"element": "In", "count": 3, "mean_charge": 0.87, "in_the_perfect_crystal": 0.84}, {"element": "As", "count": 3, "mean_charge": -0.66, "in_the_perfect_crystal": -0.84}]}, "0": {"guest": -0.63, "nearest_neighbours": [{"element": "In", "count": 3, "mean_charge": 0.87, "in_the_perfect_crystal": 0.84}, {"element": "As", "count": 3, "mean_charge": -0.73, "in_the_perfect_crystal": -0.84}]}}}, "second_code": {"method": "Our DFT code repeated the stable states in r²SCAN+rVV10 as single points on VASP's structures and spins, with its own PAW files and its own energies of the elements. It then searched each for a lower electronic state, with the spin free and the atoms held. The structures, the band edges, any change in a larger supercell and any hydrogen-like estimate are taken from the first calculation, so those aren't checked.", "levels_above_valence_band": {"(+1/0)": {"VASP_eV": 0.3, "dft_eV": 0.31, "difference_as_percent_of_the_gap": 1.2}}, "formation_energy_from_the_elements_in_mid_gap": {"VASP_eV": 1.41, "dft_eV": 1.39, "difference_as_percent": -1.1}, "search_by_charge": {"+1": "It found no state more than 0.05 eV lower.", "0": "It found no state more than 0.05 eV lower."}}}, "HSE06": {"method": {"name": "HSE06 supercell at one k-point, with the atoms relaxed from where r²SCAN+rVV10 left them after a search in PBEsol, and corrected for its size, with r²SCAN+rVV10's changes of energy in a larger supercell of 128 atoms at four k-points", "program": "Our DFT code, after the semilocal runs in VASP 6.6.1, with our own scripts for the search, the relaxations and the size correction", "known_error": "As it's run here, against 9 measured levels of interstitials (all in Si or Ge), this method was 0.13 eV off on average, or 12% of the gap (28% at worst), where guessing mid-gap is 26% off. Any that it didn't find in the gap (2) count as at its edge. That missed our pass mark, since it lacked over a fifth of the levels. It gave no value for 1 more. As it's run here, against 33 measured levels of 4d and 5d metals on a site (21 in Si or Ge), this method was 0.12 eV off on average, or 10% of the gap (32% at worst), and mostly too high, where guessing mid-gap is 26% off. Any that it didn't find in the gap (6) count as at its edge. That passed our mark. For impurities of all sorts it missed our pass mark in Ge, since it lacked over a fifth of the levels and it often mistook the change from one guest to another: 30 levels were 24% of the gap off on average, and mostly too high. The tests of the method as it's run here weren't blind: the calculation, and our rules for which values count, were refined after results on those cases had been seen, though nothing was fitted to them."}, "values": {"host_band_gap_eV": 0.43, "stable_charges": [1, 0], "further_charges_may_be_stable": true, "transition_levels": [{"charges": "+1/0", "above_valence_band_eV": 0.26, "below_conduction_band_eV": 0.17}], "capture_of_a_carrier": {"check_of_the_relaxation_energy": {"method": "r²SCAN+rVV10 in VASP, on its own structures, corrected for each cell's size", "in_the_first_supercell_at_one_k_point_eV": 0.12, "in_128_atoms_with_four_k_points_eV": 0.08, "note": "With those four the defect's level is a partly filled band, which can hide a real Jahn–Teller distortion, so that cell's value may itself be too low."}, "charge_before": 0, "captures": "hole", "zero_phonon_line_eV": 0.26, "relaxation_energy_eV": 0.17, "mean_phonon_energy_meV": null, "huang_rhys_factor": null, "classical_barrier_to_nonradiative_capture_eV": 0.01, "emission_peak_if_radiative_eV": null, "emission_width_at_300_K_eV": null}}}, "DD-RSH-CAM": {"method": {"name": "DD-RSH-CAM supercell at one k-point, with the atoms relaxed from where r²SCAN+rVV10 left them after a search in PBEsol, and corrected for its size, with r²SCAN+rVV10's changes of energy in a larger supercell of 128 atoms at four k-points", "program": "Our DFT code, after the semilocal runs in VASP 6.6.1, with our own scripts for the search, the relaxations and the size correction", "known_error": "As it's run here, against 9 measured levels of interstitials (all in Si or Ge), this method was 0.23 eV off on average, or 20% of the gap (54% at worst), and mostly too high, where guessing mid-gap is 26% off. Any that it didn't find in the gap (2) count as at its edge. That missed our pass mark, since it lacked over a fifth of the levels. It gave no value for 1 more. As it's run here, against 31 measured levels of 4d and 5d metals on a site (21 in Si or Ge), this method was 0.17 eV off on average, or 13% of the gap (32% at worst), and mostly too high, where guessing mid-gap is 25% off. Any that it didn't find in the gap (6) count as at its edge. That passed our mark. It gave no value for 2 more. For impurities of all sorts it missed our pass mark in Ge, since it lacked over a fifth of the levels and it often mistook the change from one guest to another: 30 levels were 23% of the gap off on average, and mostly too high. The tests of the method as it's run here weren't blind: the calculation, and our rules for which values count, were refined after results on those cases had been seen, though nothing was fitted to them."}, "values": {"host_band_gap_eV": 0.53, "stable_charges": [1, 0], "further_charges_may_be_stable": true, "transition_levels": [{"charges": "+1/0", "above_valence_band_eV": 0.26, "below_conduction_band_eV": 0.27}], "capture_of_a_carrier": {"check_of_the_relaxation_energy": {"method": "r²SCAN+rVV10 in VASP, on its own structures, corrected for each cell's size", "in_the_first_supercell_at_one_k_point_eV": 0.12, "in_128_atoms_with_four_k_points_eV": 0.09, "note": "With those four the defect's level is a partly filled band, which can hide a real Jahn–Teller distortion, so that cell's value may itself be too low."}, "charge_before": 1, "captures": "electron", "zero_phonon_line_eV": 0.27, "relaxation_energy_eV": 0.15, "mean_phonon_energy_meV": 19, "huang_rhys_factor": 7.9, "classical_barrier_to_nonradiative_capture_eV": 0.03, "emission_peak_if_radiative_eV": null, "emission_width_at_300_K_eV": null}}}}, "agreement": "The functionals r²SCAN+rVV10, HSE06 and DD-RSH-CAM agree that this defect can turn positive (a donor level), and that it is stable at a charge of +1 and 0. A level counts here however deep it is, and needn't dope the crystal. Further charges may be stable in each. The one level that can be compared is (+1/0): r²SCAN+rVV10, HSE06 and DD-RSH-CAM put it 70%, 60% and 49% of the way up their gaps, and differ by 21% of the gap. These results aren't independent: the hybrids start from r²SCAN+rVV10's structures and spins, or from each other's, and try no other charge, and r²SCAN+rVV10 takes HSE06's band edges.", "formation_energy_from_the_elements_in_mid_gap": {"about": "The guest comes from its element at 0 K, and any atom that it replaces returns to its own, so no compound limits their chemical potentials. The Fermi level is in the middle of HSE06's gap, and each method has its own lowest charge there. The elements have r²SCAN's structures and magnetic orders in each method, but for weak moments and moves worth under 0.05 eV, and any change that r²SCAN found in a larger supercell is added in each. Unless it's noted otherwise, the r²SCAN and rev-vdW-DF2 values are VASP's, shifted by our DFT code's difference from it on single points in r²SCAN. The HSE06 value comes from the same code and supercells as its levels, with no dispersion forces. The rev-vdW-DF2 value comes from single points in VASP on r²SCAN's structures and spins, at each charge within 0.5 eV of the lowest in r²SCAN. HSE06's and rev-vdW-DF2's formation energies haven't been checked against measurements. HSE06's value rests on elemental Pt, and a hybrid is poorly suited to a metal with partly filled d bands.", "r²SCAN+rVV10": {"program": "VASP, shifted towards our DFT code", "charge": 1, "energy_eV": 1.39}, "HSE06": {"program": "our DFT code", "charge": 1, "energy_eV": 1.16, "by_charge_with_fermi_level_at_valence_band_top_eV": {"+1": 0.95, "0": 1.21}}, "rev-vdW-DF2": {"program": "VASP, shifted towards our DFT code", "charge": 1, "energy_eV": 1.37}, "agreement": {"on_the_sign": "they agree", "spread_eV": 0.23, "spread_as_percent_of_the_mean_size": 18}}, "explaining_quantities": {"about": "These are for the first supercell, and the charges that came out stable, except those whose energy is only an estimate. Each functional relaxes from the last one's structure, and stops once it's predicted to gain under 8 meV more (16 in r²SCAN, after its first step), so distances may be a few hundredths of an Å off its own minimum, or still the last one's. One k-point can split bonds that should be equal, by as much as 6% for a soft centre in a narrow gap, and so a splitting of that size doesn't show a real distortion. A guest's move off its site may be false too. Orbitals are Kohn–Sham ones at the supercell's one k-point, which misses the band edges, and count from that functional's own valence-band top with no correction for the cell's charge, so they aren't transition levels. The nearest atoms needn't all be bonded.", "host_band_edges_on_r²SCAN+rVV10's_structure_with_the_mean_potentials_aligned": {"r²SCAN+rVV10": {"valence_band_top_eV": 0.0, "conduction_band_bottom_eV": 0.13}, "HSE06": {"valence_band_top_eV": -0.16, "conduction_band_bottom_eV": 0.26}}, "host_static_permittivity_in_HSE06_principal_values": [14.7, 14.7, 14.7], "r²SCAN+rVV10": {"moments_and_shares": "within VASP's atomic spheres", "by_charge": {"+1": {"no_atom_moved_in_this_functional": true, "nearest_atoms_Å": {"As": [2.51, 2.51, 2.57], "In": [2.72, 2.73, 2.73]}, "largest_move_of_a_host_atom_Å": 0.16, "the_cell's_moment_μB": 1, "moment_on_the_guest_μB": 0.19, "highest_filled_orbital": {"eV": 0.02, "percent_on_the_guest": 15}, "lowest_empty_orbital": {"eV": 0.27, "percent_on_the_guest": 28}}, "0": {"no_atom_moved_in_this_functional": true, "nearest_atoms_Å": {"As": [2.54, 2.56, 2.57], "In": [2.67, 2.71, 2.73]}, "largest_move_of_a_host_atom_Å": 0.14, "the_cell's_moment_μB": 0, "highest_filled_orbital": {"eV": 0.17, "percent_on_the_guest": 26}, "lowest_empty_orbital": {"eV": 1.55, "percent_on_the_guest": 2}}}}, "HSE06": {"moments_and_shares": "Hirshfeld's and Voronoi's, in our DFT code", "by_charge": {"+1": {"nearest_atoms_Å": {"As": [2.52, 2.51, 2.57], "In": [2.73, 2.74, 2.74]}, "largest_move_of_a_host_atom_Å": 0.18, "the_cell's_moment_μB": 1, "moment_on_the_guest_μB": 0.23, "highest_filled_orbital": {"eV": -0.04, "percent_on_the_guest": 8}, "lowest_empty_orbital": {"eV": 0.6, "percent_on_the_guest": 20}}, "0": {"nearest_atoms_Å": {"As": [2.55, 2.57, 2.58], "In": [2.66, 2.71, 2.72]}, "largest_move_of_a_host_atom_Å": 0.14, "the_cell's_moment_μB": 0, "highest_filled_orbital": {"eV": 0.11, "percent_on_the_guest": 14}, "lowest_empty_orbital": {"eV": 1.95, "percent_on_the_guest": 1}}}}, "DD-RSH-CAM": {"moments_and_shares": "Hirshfeld's and Voronoi's, in our DFT code", "by_charge": {"+1": {"nearest_atoms_Å": {"As": [2.52, 2.51, 2.57], "In": [2.74, 2.74, 2.74]}, "largest_move_of_a_host_atom_Å": 0.17, "the_cell's_moment_μB": 1, "moment_on_the_guest_μB": 0.22, "highest_filled_orbital": {"eV": -0.06, "percent_on_the_guest": 6}, "lowest_empty_orbital": {"eV": 0.63, "percent_on_the_guest": 18}}, "0": {"nearest_atoms_Å": {"As": [2.55, 2.57, 2.57], "In": [2.66, 2.71, 2.72]}, "largest_move_of_a_host_atom_Å": 0.14, "the_cell's_moment_μB": 0, "highest_filled_orbital": {"eV": 0.08, "percent_on_the_guest": 12}, "lowest_empty_orbital": {"eV": 2.04, "percent_on_the_guest": 1}}}}}, "structure": {"host": {"relaxed_in": "r²SCAN+rVV10", "relaxed_by": "our DFT code", "cell": {"a": 6.082}, "sites": [["In", "4a", 0, 0, 0], ["As", "4c", 0.25, 0.25, 0.25]], "starting_structure": "a measured one from the Crystallography Open Database"}, "defect_in_r²SCAN+rVV10": {"supercell_vectors_Å": [[9.123, 0.0, -9.123], [0.0, 9.123, -9.123], [9.123, 9.123, 0.0]], "the_16_nearest_atoms_from_the_guest_by_charge_Å": {"+1": [["As", 0.88, -0.92, 2.17], ["As", -2.17, -0.91, -0.88], ["As", 0.94, 2.2, -0.95], ["In", 2.59, 0.65, 0.55], ["In", -0.56, 0.66, -2.59], ["In", -0.63, -2.59, 0.62], ["As", -2.12, 2.14, 2.11], ["In", -0.59, 3.66, 0.59], ["In", -0.61, 0.64, 3.66], ["In", -3.67, 0.65, 0.61], ["In", 2.39, -2.39, -2.4], ["As", 0.92, -4.0, -0.93], ["As", 4.01, -0.95, -0.93], ["As", 0.92, -0.94, -4.02], ["As", 3.95, 2.16, 2.17], ["As", -2.18, 2.16, -3.96]], "0": [["As", -2.19, -0.9, -0.92], ["As", 0.98, -0.84, 2.22], ["As", 0.9, 2.21, -0.93], ["In", -0.6, -2.5, 0.69], ["In", -0.66, 0.66, -2.54], ["In", 2.55, 0.71, 0.64], ["As", -2.12, 2.12, 2.13], ["In", -3.66, 0.64, 0.6], ["In", -0.61, 3.67, 0.62], ["In", -0.58, 0.65, 3.69], ["In", 2.36, -2.31, -2.34], ["As", 0.91, -3.95, -0.88], ["As", 0.9, -0.87, -3.98], ["As", 4.0, -0.86, -0.89], ["As", -2.18, -3.9, 2.21], ["As", -2.19, 2.21, -3.96]]}}}, "notes": {"on all the methods": ["Charges from +4 to 0 were calculated, in a supercell of 54 atoms whose images lie 12.9 Å apart. There, at one mean-value k-point, away from Γ, VASP relaxed 51 defect structures with PBEsol, and then, with r²SCAN+rVV10, the best at each charge that the defect held. A relaxation stops, often at its first step in the second functional, once it is predicted to gain under 4 meV more in the first or 8 meV in the second (16 after its first step), and that gain is counted. One that runs out of steps may have up to 50 meV left. The size correction (after Kumagai and Oba) uses a static permittivity of 14.7, from our DFT code's perturbation theory with HSE06. Of the structures in PBEsol, 28 began from random places, at charges of +2, +1 and 0. Where PBEsol left other forms near the best there, the lowest few were relaxed in r²SCAN+rVV10 too. That stage, with its finds carried to nearby charges, lowered the first supercell's own state by 0.09 eV at +2.", "Only its likeliest places and some random ones were calculated, so a lower one may have been missed.", "A guest that takes a host atom's site, and leaves that atom between the others, can count as this defect too, but the search often misses such forms. The values aren't compared with those of the two as separate defects, which may cost less.", "Only the nearest neighbours are listed, so longer bonds may be left out.", "Every value leaves out spin–orbit coupling, which in r²SCAN+rVV10 narrows the host's gap by 0.11 eV (80%). It is strong in the 5d shell of Pt, so any level or spin that involves that shell is less sure.", "The host was relaxed with its symmetry kept. On a coarser k-mesh that both codes took, VASP's gap with the supercell's PAW files differs from our DFT code's in HSE06 by −0.006 eV (−1.5%), and in DD-RSH-CAM by −0.042 eV (−7.8%). The conduction-band bottom is set by our DFT code's gap, so depths below it from VASP's cells would change by as much against VASP's own.", "DD-RSH-CAM's share of exact exchange comes from the electronic permittivity in HSE06, since r²SCAN nearly closes the gap, and wasn't made self-consistent. Fitted to the screening in the random-phase approximation on r²SCAN's bands, its inverse range is 1.17 Å⁻¹.", "Spin–orbit coupling closes the host's gap in r²SCAN, or nearly does, and may invert its bands, so that gap's change may understate how far the edges move.", "The search can still miss a lower structure. In 91 settled defects of a random sample, twelve further random starting structures at each charge that they held lowered the least energy at some Fermi level by over 0.1 eV in 11, in r²SCAN's first supercell. The median of those falls was 0.4 eV (17% of the gap), and the largest 1.9 eV. Counting unstable charges too, 27 of 424 states fell by over 0.1 eV. This record's values include no such further random structures.", "At a charge of +2, the stage with random starts replaced the search's earlier state, for a gain of under 0.5 eV. That earlier state didn't go on to any larger supercell or hybrid, where it could be the lower. ", "To scale any error here, 0.1 eV is 23% of this crystal's gap in HSE06. The tests and other runs of ours that the methods' notes cite mostly used earlier builds of the programs."], "on r²SCAN+rVV10": ["Aligned by the mean electrostatic potential, HSE06's valence-band top lies 0.16 eV below r²SCAN+rVV10's, and its conduction-band bottom 0.14 eV above r²SCAN+rVV10's, whose gap is 0.13 eV with the supercell's settings. Unless it is said below, a deep level stays put while those edges move, so its depth changes by that edge's shift.", "With r²SCAN+rVV10, VASP also relaxed the states that are stable or nearly so in a larger supercell, of 128 atoms whose images lie 17.2 Å apart, and corrected them likewise. That changed their energies by +0.27 eV at +2, +0.12 eV at +1 and +0.12 eV at 0. In that cell they and the perfect crystal were last relaxed with four k-points in place of one, which by itself changed their energies by up to 0.15 eV. The results include those changes, while the structures are the first cell's. Any other charge takes the change of the nearest one that was repeated. Counting from the valence-band top, the first cell alone gave (+2/+1) at 0.08 eV; (+1/0) at 0.30 eV. A still larger cell might move the formation energy by up to as much again, either way.", "At a charge of +1, with one unpaired electron and 56% of the atoms' spin on one Pt and two As, it has 3 As at 2.51 to 2.57 Å and 3 In at 2.73 Å. At a charge of 0, it has 3 As at 2.56 Å and 3 In at 2.67 to 2.73 Å.", "From its element at 0 K, whatever else that would form, it costs 1.06 eV less.", "Where Pt has a partly filled d or f shell, its levels are less sure, since r²SCAN misplaces such a shell. No run was made at a negative charge, since the search stops where PBEsol shows no level of the defect's own for more electrons, so such a state isn't ruled out.", "These numbers aren't settled, and are only for information. With the Fermi level at the valence-band top, the formation energy came out at 3.03 eV at a charge of +3 and 2.30 eV at +2.", "With the Fermi level at the valence-band top, the formation energy is 3.70 eV at a charge of +4. By these runs that charge is never stable, and in a larger cell the defect may not keep it.", "The chemical potentials rest on energies at 0 K in r²SCAN+rVV10, by our DFT code, of the elements, the host and any competing phases, each relaxed within its symmetry and searched for lower magnetic states in small cells. Those phases were picked from lists of known and predicted crystals by earlier calculations and learned potentials' estimates, so one may have been missed. Unmeasured cells that seem to be only the host with a little of the guest weren't counted."], "on HSE06": ["Our DFT code then relaxed the perfect cell and six of the defect's structures in HSE06, on the same lattice but without dispersion forces. The perfect cell's atoms hardly moved. The valence-band top is the perfect cell's highest level, moved by HSE06's step from its k-point to the true top, and the gap of 0.4 eV is HSE06's by our DFT code.", "At each structure's end our DFT code searched for a lower electronic state, with the net spin free. The atoms were held in that search, so it can miss a state that is lower only once they have moved. For the states that count it found none more than 0.03 eV lower.", "With r²SCAN+rVV10, VASP also relaxed the states that are stable or nearly so in a larger supercell, of 128 atoms whose images lie 17.2 Å apart, and corrected them likewise. That changed their energies by +0.27 eV at +2, +0.12 eV at +1 and +0.12 eV at 0. In that cell they and the perfect crystal were last relaxed with four k-points in place of one, which by itself changed their energies by up to 0.15 eV. HSE06 wasn't run in that cell, and its energies at those charges are given the same changes. Any other charge takes the change of the nearest one that was repeated.", "As the Fermi level rises through the gap, the defect's charge goes from +1 to 0. (+1/0) lies 0.26 eV above the valence-band top and 0.17 eV below the conduction-band bottom. No negative state was found to be stable in the gap.", "Counting from the valence-band top, the study from r²SCAN+rVV10's energies, in the same gap, has (+1/0) at 0.30 eV.", "At a charge of +1, with one unpaired electron and 57% of the atoms' spin on one Pt and two As, it has 3 As at 2.51 to 2.57 Å and 3 In at 2.74 Å. At a charge of 0, it has 3 As at 2.57 Å and 3 In at 2.66 to 2.72 Å.", "The defect's own relaxation in HSE06 gained 0.05 eV at +4, 0.03 eV at +3, 0.02 eV at +2, 0.01 eV at +1 and 0.01 eV at 0.", "At a charge of 0 the defect can capture a hole from the valence-band top, which frees 0.26 eV. The atoms then move, by 3.1 amu^½ Å in mass-weighted distance, and give 0.17 eV to phonons, so the emission peaks at 0.09 eV. Of that relaxation, 0.03 eV is the correction for the cell's size, mostly for the ions' polarisation beyond it. The motion and its forces are only those within the cell. The two states' parabolas cross 0.01 eV up, which is the classical barrier to capture without light. Any error in HSE06's gap passes into these energies. With the atoms held, the captured hole's level lies near its band as the supercell's own run has that, which needn't be at the edge from which these energies count. So it may be mixed with that band's states, which would weaken the forces, and the phonons' energy, the Huang–Rhys factor and any emission's width aren't settled. This isn't the light of a transition within Pt's own d or f shells, which wasn't calculated. By these energies so much of what the capture frees goes to phonons that it would hardly give light, so its peak is only for information. This hybrid's light, as it's calculated here, wasn't checked against measurement.", "Where Pt has a partly filled d or f shell, its levels are less sure, since its starting structures and spins come from semilocal functionals, and a hybrid too can misplace such a shell. No run was made at a negative charge, since the search stops where PBEsol shows no level of the defect's own for more electrons, so such a state isn't ruled out."], "on DD-RSH-CAM": ["Our DFT code then relaxed the perfect cell and six of the defect's structures in DD-RSH-CAM, on the same lattice but without dispersion forces. The perfect cell's atoms hardly moved. The valence-band top is the perfect cell's highest level, moved by DD-RSH-CAM's step from its k-point to the true top, and the gap of 0.5 eV is DD-RSH-CAM's by our DFT code. DD-RSH-CAM's share of exact exchange falls from 100% at short range to 8% at long range, which is the inverse of the crystal's electronic permittivity, and is half way between at 0.4 Å.", "At each structure's end our DFT code searched for a lower electronic state, with the net spin free. The atoms were held in that search, so it can miss a state that is lower only once they have moved. For the states that count it found none more than 0.03 eV lower.", "With r²SCAN+rVV10, VASP also relaxed the states that are stable or nearly so in a larger supercell, of 128 atoms whose images lie 17.2 Å apart, and corrected them likewise. That changed their energies by +0.27 eV at +2, +0.12 eV at +1 and +0.12 eV at 0. In that cell they and the perfect crystal were last relaxed with four k-points in place of one, which by itself changed their energies by up to 0.15 eV. DD-RSH-CAM wasn't run in that cell, and its energies at those charges are given the same changes. Any other charge takes the change of the nearest one that was repeated.", "As the Fermi level rises through the gap, the defect's charge goes from +1 to 0. (+1/0) lies 0.26 eV above the valence-band top and 0.27 eV below the conduction-band bottom. No negative state was found to be stable in the gap.", "Counting from the valence-band top, the study from r²SCAN+rVV10's energies, in HSE06's gap of 0.4 eV, has (+1/0) at 0.30 eV. That puts (+1/0) 0.12 eV below HSE06's conduction-band bottom.", "At a charge of +1, with one unpaired electron and 55% of the atoms' spin on one Pt and two As, it has 3 As at 2.51 to 2.57 Å and 3 In at 2.74 Å. At a charge of 0, it has 3 As at 2.56 Å and 3 In at 2.66 to 2.72 Å.", "The defect's own relaxation in DD-RSH-CAM gained 0.02 eV at +4, 0.02 eV at +3, 0.01 eV at +2, 0.01 eV at +1 and 0.01 eV at 0.", "At a charge of +1 the defect can capture an electron from the conduction-band bottom, which frees 0.27 eV. The atoms then move, by 3.1 amu^½ Å in mass-weighted distance, and give 0.15 eV to phonons, so the emission peaks at 0.12 eV. Of that relaxation, 0.03 eV is the correction for the cell's size, mostly for the ions' polarisation beyond it. The motion and its forces are only those within the cell. By the forces that set off that motion, the phonons' mean energy is 19 meV, and so the Huang–Rhys factor is 7.9. That makes the band 0.13 eV wide at half its height in the cold, and 0.21 eV at 300 K. The two states' parabolas cross 0.03 eV up, which is the classical barrier to capture without light. Any error in DD-RSH-CAM's gap passes into these energies. Stiff modes rule the phonons' mean energy, so the Huang–Rhys factor is a lower bound. This isn't the light of a transition within Pt's own d or f shells, which wasn't calculated. By these energies so much of what the capture frees goes to phonons that it would hardly give light, so its peak and width are only for information. This hybrid's light, as it's calculated here, wasn't checked against measurement.", "Where Pt has a partly filled d or f shell, its levels are less sure, since its starting structures and spins come from semilocal functionals, and a hybrid too can misplace such a shell. No run was made at a negative charge, since the search stops where PBEsol shows no level of the defect's own for more electrons, so such a state isn't ruled out."]}, "run_times": ["HSE06 single point, with a search for lower states, in our DFT code (54 atoms): 222 s on 8 vCPUs (AMD EPYC).", "HSE06 relaxation, with a search for lower states, in our DFT code, 2 runs (54 to 55 atoms): 117 to 1,058 s each on 8 vCPUs (AMD EPYC, Intel Xeon).", "HSE06 band edges of the host in our DFT code (2 atoms): 5 s on 16 vCPUs (AMD EPYC).", "HSE06 relaxation, with a search for lower states, in our DFT code, 6 runs (55 atoms): 14 to 28 s each on one H200.", "DD-RSH-CAM single point, with a search for lower states, in our DFT code (54 atoms): 244 s on 8 vCPUs (AMD EPYC).", "DD-RSH-CAM relaxation, with a search for lower states, in our DFT code (54 atoms): 112 s on 8 vCPUs (AMD EPYC).", "DD-RSH-CAM band edges of the host in our DFT code (2 atoms): 6 s on 16 vCPUs (AMD EPYC).", "DD-RSH-CAM relaxation, with a search for lower states, in our DFT code, 6 runs (55 atoms): 20 to 36 s each on one H200.", "HSE06 single point, with a search for lower states, in our DFT code (55 atoms): 19 s on one H200.", "DD-RSH-CAM single point, with a search for lower states, in our DFT code (55 atoms): 11 s on one H200.", "HSE06 single point of a reference in our DFT code (1 atoms): 9 s on 8 vCPUs (AMD EPYC).", "r²SCAN+rVV10 single point, with a search for lower states, in our DFT code, 3 runs (54 to 55 atoms): 62 to 149 s each on 8 vCPUs (AMD EPYC).", "r²SCAN+rVV10 single point of a reference in our DFT code (1 atoms): 4 s on 8 vCPUs (AMD EPYC)."]}